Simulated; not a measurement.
{"series": "Mo((CH3)3CN)2* + O* → Mo(CH3C(CH2)(CH3)N)((CH3)3CN)* + OH*, on the clean faces of conductors", "what_changes": "the face", "about": "These values are gathered from the members' own records, and the series may have further members that aren't given here. A pair of members is compared in the methods that have both. The methods disagree on it if two put it in opposite orders, each by more than any stated margin, and it's otherwise too close to tell if one is within that margin. Signs are counted likewise. A percentage is null where the mean size is within the margin. Agreement between methods doesn't show that they're right.", "quantities": [{"quantity": "the reaction's energy, in eV", "methods_and_checks": ["Plane-wave PAW DFT. rev-vdW-DF2 made the structures and vibrations, from starts that learned potentials proposed, and r²SCAN+rVV10, optB88-vdW and RPBE are single points on those structures. optB88-vdW is close kin to rev-vdW-DF2, so their agreement shows little, and RPBE has no dispersion, so it binds large fragments too weakly. A star marks what is adsorbed. Each fragment is alone in its cell on a clean face, where a film that grows is crowded and rough. Energies are electronic, with no zero-point energy unless they say so. Against 9 binding energies of H, O and small molecules on Ru, Rh and Ir, derived from measurements, the mean absolute error was 0.33 eV (29% of the mean size) in rev-vdW-DF2, 0.49 (43%) in r²SCAN+rVV10, 0.33 (29%) in optB88-vdW and 0.29 (25%) in RPBE. In rev-vdW-DF2, all of them were too strong. RPBE's error is mostly that of NH₃ and two alkanes, which it binds too weakly or not at all. In rev-vdW-DF2, 7 differences between them of over 0.2 eV (0.61 on average) were 25% off, and 100% had the right sign. So rev-vdW-DF2 missed our pass mark (0.2 eV and 25%, with differences under 50% off and 85% right in sign). Trends between faces are barely tested. No measured case had a halogen, a precursor or a large ligand, or was on Mo or a compound. In all 26 whole reactions that were checked against tabulated enthalpies (of metal halides, carbonyls and RuO₄), all four methods put the way from the gaseous precursor to the film too far uphill, by a mean 1.6 to 1.9 eV a molecule (47% to 57% of the mean size). Their spread doesn't show this error, and how it's shared among the steps is unknown."], "members": [{"member": "Mo(110)", "note": "Mo((CH3)3CN)2* has a ligand that touches its Mo only by another atom than the usual N, which is 3.46 Å away. Mo(CH3C(CH2)(CH3)N)((CH3)3CN)* has a ligand that touches its Mo only by another atom than the usual N, which is 3.43 Å away.", "rev-vdW-DF2": 0.42, "r²SCAN+rVV10": 0.42, "optB88-vdW": 0.5, "RPBE": 0.58}, {"member": "Mo(111)", "rev-vdW-DF2": 0.54, "r²SCAN+rVV10": 0.54, "optB88-vdW": 0.52, "RPBE": 0.36}, {"member": "Mo(321)", "rev-vdW-DF2": -0.23, "r²SCAN+rVV10": -0.27, "optB88-vdW": -0.18, "RPBE": -0.33}], "agreement": {"margin": 0.05, "all methods but RPBE": {"on_each_member's_sign": {"agree": 3, "disagree": 0}, "on_each_pair's_order": {"agree": 2, "disagree": 0, "too_close_to_tell": 1}}, "all methods": {"on_each_member's_sign": {"agree": 3, "disagree": 0}, "on_each_pair's_order": {"agree": 2, "disagree": 1}}, "r²SCAN+rVV10 against rev-vdW-DF2": {"on_each_member's_sign": {"agree": 3, "disagree": 0}, "on_each_pair's_order": {"agree": 3, "disagree": 0}, "mean_difference": -0.0133, "mean_absolute_difference_as_percent_of_the_mean_size": 3.4, "mean_absolute_difference_in_changes_between_members_as_percent_of_their_mean_size": 5.2}, "optB88-vdW against rev-vdW-DF2": {"on_each_member's_sign": {"agree": 3, "disagree": 0}, "on_each_pair's_order": {"agree": 2, "disagree": 0, "too_close_to_tell": 1}, "mean_difference": 0.0367, "mean_absolute_difference_as_percent_of_the_mean_size": 12.6, "mean_absolute_difference_in_changes_between_members_as_percent_of_their_mean_size": 13.0}, "RPBE against rev-vdW-DF2": {"on_each_member's_sign": {"agree": 3, "disagree": 0}, "on_each_pair's_order": {"agree": 2, "disagree": 1}, "mean_difference": -0.04, "mean_absolute_difference_as_percent_of_the_mean_size": 37.0, "mean_absolute_difference_in_changes_between_members_as_percent_of_their_mean_size": 44.2}}}, {"quantity": "the barrier, as the rise from the reactants to the highest of them, the top and the products, in eV", "methods_and_checks": ["Plane-wave PAW DFT. rev-vdW-DF2 made the structures and vibrations, from starts that learned potentials proposed, and r²SCAN+rVV10, optB88-vdW and RPBE are single points on those structures. optB88-vdW is close kin to rev-vdW-DF2, so their agreement shows little, and RPBE has no dispersion, so it binds large fragments too weakly. A star marks what is adsorbed. Each fragment is alone in its cell on a clean face, where a film that grows is crowded and rough. Energies are electronic, with no zero-point energy unless they say so. Against 15 barriers of small molecules on Ru, Rh, Ir and NiAl, derived from measurements (three are those of functionals that match molecular beams, one of them RPBE), the mean absolute error was 0.41 eV (46% of the mean size) in rev-vdW-DF2, 0.50 (55%) in r²SCAN+rVV10, 0.35 (39%) in optB88-vdW and 0.16 (18%) in RPBE. On average rev-vdW-DF2 put the 7 from the gas 0.56 eV (77%) too low, the 5 splittings on the surface 0.29 eV (31%) too low and the 3 recombinations 0.28 eV (22%) too high. In rev-vdW-DF2, 29 differences between them of over 0.2 eV (0.87 on average) were 58% off, and 86% had the right sign. So rev-vdW-DF2 missed our pass mark (0.2 eV and 25%, with differences under 50% off and 85% right in sign). RPBE met it. Trends between faces are barely tested. No measured case had a halogen, a precursor or a large ligand, or was on Mo or a silicide. In all 26 whole reactions that were checked against tabulated enthalpies (of metal halides, carbonyls and RuO₄), all four methods put the way from the gaseous precursor to the film too far uphill, by a mean 1.6 to 1.9 eV a molecule (47% to 57% of the mean size). Their spread doesn't show this error, and how it's shared among the steps is unknown."], "members": [{"member": "Mo(110)", "note": "Mo((CH3)3CN)2* has a ligand that touches its Mo only by another atom than the usual N, which is 3.46 Å away. Mo(CH3C(CH2)(CH3)N)((CH3)3CN)* has a ligand that touches its Mo only by another atom than the usual N, which is 3.43 Å away.", "rev-vdW-DF2": 1.35, "r²SCAN+rVV10": 1.4, "optB88-vdW": 1.42, "RPBE": 1.5}, {"member": "Mo(111)", "rev-vdW-DF2": 0.98, "r²SCAN+rVV10": 1.02, "optB88-vdW": 1.0, "RPBE": 0.94}, {"member": "Mo(321)", "rev-vdW-DF2": 1.15, "r²SCAN+rVV10": 1.19, "optB88-vdW": 1.23, "RPBE": 1.1}], "agreement": {"margin": 0.05, "all methods but RPBE": {"on_each_member's_sign": {"agree": 3, "disagree": 0}, "on_each_pair's_order": {"agree": 3, "disagree": 0}}, "all methods": {"on_each_member's_sign": {"agree": 3, "disagree": 0}, "on_each_pair's_order": {"agree": 3, "disagree": 0}}, "r²SCAN+rVV10 against rev-vdW-DF2": {"on_each_member's_sign": {"agree": 3, "disagree": 0}, "on_each_pair's_order": {"agree": 3, "disagree": 0}, "mean_difference": 0.0433, "mean_absolute_difference_as_percent_of_the_mean_size": 3.7, "mean_absolute_difference_in_changes_between_members_as_percent_of_their_mean_size": 2.7}, "optB88-vdW against rev-vdW-DF2": {"on_each_member's_sign": {"agree": 3, "disagree": 0}, "on_each_pair's_order": {"agree": 3, "disagree": 0}, "mean_difference": 0.0567, "mean_absolute_difference_as_percent_of_the_mean_size": 4.9, "mean_absolute_difference_in_changes_between_members_as_percent_of_their_mean_size": 16.2}, "RPBE against rev-vdW-DF2": {"on_each_member's_sign": {"agree": 3, "disagree": 0}, "on_each_pair's_order": {"agree": 3, "disagree": 0}, "mean_difference": 0.02, "mean_absolute_difference_as_percent_of_the_mean_size": 6.9, "mean_absolute_difference_in_changes_between_members_as_percent_of_their_mean_size": 54.1}}}]}